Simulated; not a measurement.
{"formula": "Ag2In2SnS6", "space_group": "C2/m", "property": "Mössbauer parameters", "of": {"nucleus": "119Sn"}, "method": {"name": "r²SCAN", "program": "dft", "known_error": "In our tests its isomer shifts missed 27 measured ones by 0.12 mm/s on average, and its splittings were typically a quarter off, and too large for tin(II)."}, "notes": ["The parameters are for atoms at rest. Velocities are for the γ ray of 23.87 keV. The splitting has the sign of eQVzz, for the excited level's tabulated quadrupole moment Q of −132 mb (Stone, IAEA, INDC(NDS)-0833, 2021).", "The isomer shift is against CaSnO₃ or SnO₂, from the density at the nucleus by a straight line that is fitted to the measured shifts of 27 sites. How well it ranks similar crystals hasn't been tested.", "Spin–orbit coupling is left out, which can move the gradients at and beside In and Sn. In our tests it moved some heavy elements' by next to nothing, and Bi's in Bi₂Se₃ by over half.", "Where the asymmetry is near 1, the signs and Vzz's axis say little.", "The remaining notes are on the crystal's structure and ground state.", "r²SCAN puts Cu's and Ag's filled d levels too high, so such a compound's gap is typically 0.6 to 1.1 eV too narrow, and can close."], "structure": {"cell": {"a": 6.552, "b": 11.234, "c": 6.739, "beta": 103.41}, "sites": [["Ag", "4g", 0, 0.1507, 0], ["In", "4h", 0, 0.3324, 0.5], ["Sn", "2c", 0, 0, 0.5], ["S", "4i", 0.2732, 0, 0.2817], ["S", "8j", 0.2089, 0.1655, 0.7274]], "relaxed_in": "r²SCAN", "starting_structure": "a calculated one from the Alexandria database"}, "values": {"sites": {"Sn": {"isomer_shift_mm_per_s": 1.22, "quadrupole_splitting_mm_per_s": -0.16, "Vzz_1e21_V_per_m2": 1.72, "asymmetry": 0.83, "Vzz_axis": "at 89° to its shortest bond (to S)"}}}, "ground_state": {"method": "r²SCAN", "program": "dft", "energy_above_hull_meV_per_atom": 36, "magnetic_order": "none"}, "notes_on_the_results": {"notes": ["By Löwdin's projections, Sn's valence shell holds 1.19 s and 1.96 p electrons, of which the p orbital along the axis of Vzz holds 0.65 electrons, and the two across it 0.66 each on average. These counts move charge from anions to cations, so they compare only between sites with like neighbours, and to about 0.03 electron. In our tests an imbalance of under 0.2 electron followed the gradient poorly. In a few test crystals an s electron was worth about +3.6 mm/s of shift, and a p electron −0.4."]}, "run_times": {"this_property": ["r²SCAN single point with electric field gradients (11 atoms, 192 k-points): 18 s on 4 vCPUs (AMD EPYC).", "r²SCAN single point (11 atoms, 192 k-points): 27 s on 4 vCPUs (AMD EPYC).", "Together these used 3.0 vCPU-minutes."]}}